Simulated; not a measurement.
{"formula": "V3Mn2Ga2", "space_group": "R-3m", "property": "relaxed structure and formation energy", "method": {"name": "r²SCAN", "program": "dft", "known_error": "On magnetic metals in our tests, it missed measured formation enthalpies by 0.08 eV per atom and volumes by 2% on average. Its competing phases and elements may have used any of our builds. Put on one zero, their energies agreed within 0.13 meV per atom in nine of ten, but about one magnetic run in fifty ended in another state."}, "notes": ["A learned potential took the relaxation's first steps, and DFT finished it. No distortion of lower symmetry was looked for, except any that an order of spins or orbitals brings, so the crystal may be unstable against one.", "The hull is built from a list of measured and predicted phases of these elements, in the same method. Most of those were relaxed by a learned potential and then loosely by DFT, which in a few left the potential's cell as it was.", "In our tests the cohesive energies of 22 transition metals missed by 0.4 eV per atom on average, and a compound carries its elements' errors in proportion.", "The states at the Fermi level are averaged over about 0.1 eV.", "A label such as V1 counts that element's sites, in the structure's order.", "The formation energy is relative to bcc V, antiferromagnetic δ-Mn (lower in r²SCAN than its usual form) and α-Ga.", "Our list of phases has no other structure of this formula, so none was compared.", "r²SCAN can give a metal moments that are too large, or that the real one lacks, and can choose the wrong order.", "r²SCAN's large moments on V made several metals' volumes over 5% too large in our tests."], "structure": {"cell": {"a": 4.249, "c": 18.186}, "sites": [["V", "3a", 0, 0, 0], ["V", "6c", 0, 0, 0.1476], ["Mn", "6c", 0, 0, 0.2846], ["Ga", "6c", 0, 0, 0.4266]], "relaxed_in": "r²SCAN", "before_relaxation": {"source": "a calculated one from the Alexandria database", "space_group": "R-3m", "cell": {"a": 4.185, "c": 17.796}, "sites": [["V", "3a", 0, 0, 0], ["V", "6c", 0, 0, 0.1517], ["Mn", "6c", 0, 0, 0.2837], ["Ga", "6c", 0, 0, 0.4233]]}}, "values": {"formation_energy_eV_per_atom": -0.268, "energy_above_hull_meV_per_atom": 32, "cohesive_energy_eV_per_atom": 4.0, "band_gap_eV": 0.0, "states_at_fermi_level_per_eV_per_atom": 0.19, "unenhanced_sommerfeld_coefficient_mJ_per_K2_per_mol_of_atoms": 0.45, "density_g_per_cm3": 7.04, "volume_Å3_per_atom": 13.54, "magnetic_order": "antiferromagnetic", "kind_of_order_is_decided_in_this_method": true, "net_moment_μB_per_formula_unit": 0.0, "dimensions_of_bonding": 3, "is_polar": false, "nearest_neighbours_Å": {"V–Mn": 2.49, "Mn–Ga": 2.58}, "neighbours": {"V1": "6 Mn at 2.61 Å, 2 V at 2.68 Å and 6 Ga at 2.98 Å", "V2": "4 Mn (1 at 2.49 and 3 at 3.04 Å), 4 V (3 at 2.55 and 1 at 2.68 Å) and 6 Ga (3 at 2.64 and 3 at 2.97 Å)", "Mn": "7 V (1 at 2.49, 3 at 2.61 and 3 at 3.04 Å), 4 Ga at 2.58 Å and 3 Mn at 3.03 Å", "Ga": "4 Mn at 2.58 Å, 9 V (3 at 2.64, 3 at 2.97 and 3 at 2.98 Å) and 1 Ga at 2.67 Å"}, "lowest_mixture_of_other_formulas": [{"formula": "Mn2VGa", "space_group": "Fm-3m", "share_of_atoms": 0.571, "formation_energy_eV_per_atom": -0.311, "structure_is_from": "the Materials Project"}, {"formula": "V3Ga", "space_group": "Fm-3m", "share_of_atoms": 0.286, "formation_energy_eV_per_atom": -0.278, "structure_is_from": "our own calculations"}, {"formula": "VGa", "space_group": "P4/mmm", "share_of_atoms": 0.143, "formation_energy_eV_per_atom": -0.301, "structure_is_by_analogy": true}], "energy_above_that_mixture_meV_per_atom": 32}, "notes_on_the_results": {"notes": ["Its electrons could fill whole bands, but these overlap the next by at least 0.71 eV."]}, "run_times": {"relaxation_and_ground_state": ["The learned potential PET-OMat, first guess at the structure, which DFT may not use (7 atoms): 11 s on 4 vCPUs (AMD EPYC).", "r²SCAN single point (7 atoms, 108 k-points, spin-polarised): 17 s on 4 vCPUs (AMD EPYC).", "r²SCAN relaxation, 3 runs (spin-polarised): from 15 s (7 atoms, 500 k-points, 8 steps) to 25 s (14 atoms, 200 k-points, 9 steps) on 16 vCPUs (AMD EPYC), summing to 57 s.", "r²SCAN relaxation (7 atoms, 392 k-points, 6 steps): 16 s on 4 vCPUs (AMD EPYC).", "r²SCAN single point, 8 runs (light settings): from 4 s (7 atoms, 392 k-points) to 26 s (14 atoms, 196 k-points, spin-polarised) on 4 vCPUs, summing to 1.7 min.", "r²SCAN single point, 6 runs (spin-polarised): from 13 s to 30 s (both of those: 14 atoms, 196 k-points, light settings) on 16 vCPUs (AMD EPYC), summing to 1.7 min.", "r²SCAN single point with band energies (14 atoms, 578 k-points, bands at 144 k-points, spin-polarised): 25 s on 16 vCPUs (AMD EPYC).", "Together these used 58 vCPU-minutes."]}}